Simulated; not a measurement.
{"formula": "NbFe4Ag", "space_group": "F-43m", "property": "plasma frequency and Fermi velocity", "method": {"name": "r²SCAN", "program": "The DFT code and BoltzTraP2 26.3.1", "known_error": "In our tests on 28 metals, its plasma frequencies missed the measured ones by 13% in the median and were mostly too high, most of all in the magnets Fe and FeSn, at 1.7 and 2.6 times the measured."}, "notes": ["BoltzTraP2 interpolated the bands from 104 irreducible k-points. The sums over the Fermi surface are at 300 K, without spin–orbit coupling. The plasma frequency is Drude's, unscreened. All electrons are taken to have one mean free path λ, which isn't calculated. Correlations that make electrons heavier are left out.", "These are the figures of the magnetic order that is given, and can change much with that order.", "The remaining notes are on the crystal's structure and ground state.", "r²SCAN puts the magnetic metals Cr, Fe and Co too low in energy beside many of their compounds, so one that has been made can seem unstable, most of all where that element is among its competing phases.", "r²SCAN can give a metal moments that are too large, or that the real one lacks, and can choose the wrong order."], "values": {"plasma_frequency_eV": 3.52, "rms_fermi_velocity_1e5_m_per_s": 2.56, "resistivity_times_mean_free_path_1e-16_ohm_m2": 12.1, "spin_polarisation_of_current_percent": 15}, "structure": {"cell": {"a": 6.884}, "sites": [["Nb", "4a", 0, 0, 0], ["Fe", "16e", 0.6261, 0.6261, 0.6261], ["Ag", "4c", 0.25, 0.25, 0.25]], "relaxed_in": "r²SCAN", "starting_structure": "a calculated one from the Alexandria database"}, "ground_state": {"method": "r²SCAN", "program": "dft", "energy_above_hull_meV_per_atom": 131, "magnetic_order": "ferrimagnetic"}, "notes_on_the_results": {"notes": ["The mean plasma frequency is 2.66 eV for the majority spin and 2.30 eV for the minority spin, which add in squares. In these sums the two spins have 0.19 and 0.80 states per eV and atom, with root-mean-square velocities of 4.43 and 1.86 × 10⁵ m/s. With one relaxation time, the current's spin polarisation is 15%, in favour of the majority spin."]}, "run_times": {"this_property": ["r²SCAN single point with band energies, 2 runs (6 atoms, 10×10×10 k-mesh, spin-polarised): 26 s (bands at 45 k-points) and 36 s (bands at 104 k-points) on 4 vCPUs (Intel Xeon).", "r²SCAN single point with band energies (6 atoms, 10×10×10 k-mesh, bands at 320 k-points, spin-polarised): 15 s on 16 vCPUs (AMD EPYC).", "BoltzTraP2, band interpolation and Boltzmann transport, 2 runs (6 atoms, 12 bands): 12 s (45 irreducible k-points) and 12 s (104 irreducible k-points) on 4 vCPUs (AMD EPYC).", "Together these used 9.7 vCPU-minutes."]}}